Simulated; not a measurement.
{"formula": "Ba2GaBiO", "space_group": "P2_1/m", "property": "refractive index and optical absorption", "method": {"name": "r²SCAN with spin–orbit coupling, by independent particles, with the shift that would give HSE06's gap without the coupling, and without excitons, local fields or phonons", "program": "dft", "known_error": "In our tests it missed 15 measured gaps of compounds of Tl, Pb or Bi by 0.4 eV on average, mostly too low, and eight refractive indices were 4% too high."}, "notes": ["Each transition is smeared by 0.1 eV, which limits how well an onset is placed.", "The remaining notes are on the crystal's structure and ground state.", "Without spin–orbit coupling, the gap in r²SCAN+rVV10 of a compound of Pb, Bi or Po can be far wider than the real one, as it is in PbTe and Bi₂Te₃."], "structure": {"cell": {"a": 6.906, "b": 4.588, "c": 10.061, "beta": 104.83}, "sites": [["Ba", "2e", 0.1881, 0.25, 0.4097], ["Ba", "2e", 0.7008, 0.25, 0.9079], ["Ga", "2e", 0.646, 0.25, 0.3264], ["Bi", "2e", 0.1723, 0.25, 0.7903], ["O", "2e", 0.3727, 0.25, 0.2243]], "relaxed_in": "r²SCAN+rVV10", "starting_structure": "a calculated one from the Alexandria database"}, "values": {"refractive_index_at_long_wavelengths": 3.5, "electronic_permittivity": 12.2, "refractive_index_at_589_nm": 3.39, "refractive_index_at_589_nm_by_polarisation": {"at 8° from c": 3.03, "nearly perpendicular to the bc plane": 3.08, "along b": 4.02}, "birefringence_at_long_wavelengths": 1.003, "birefringence_at_589_nm": 0.99, "abbe_number": null, "onset_of_direct_absorption_at_1_per_μm_eV": 0.51, "onset_above_band_gap_eV": 0.07, "onset_of_direct_absorption_at_10_per_μm_eV": 1.36, "direct_absorption_at_589_nm_per_μm": 39, "efficiency_of_an_ideal_solar_cell_0.5_μm_thick_by_direct_absorption_percent": 10.9}, "ground_state": {"method": "r²SCAN+rVV10", "program": "dft", "energy_above_hull_meV_per_atom": 68, "magnetic_order": "none"}, "notes_on_the_results": {"notes": ["Every transition is moved up by 0.11 eV, which without the coupling would make the least direct gap 0.62 eV, as in HSE06. The coupling narrows r²SCAN's least direct gap by 0.11 eV, to 0.39 eV, which the shift makes 0.51 eV. It widens r²SCAN's band gap by 0.02 eV, and the same change turns the 0.41 eV in HSE06 into 0.43 eV.", "Some polarisation reaches 1 per μm at 0.51 eV, and at 0.81 eV all of them do, a spread of 0.31 eV. The first polarisation lies along b and the last at 40° from c, 90° apart.", "Up to 8 eV, the mean ε₂, smoothed by 0.1 eV, has a peak of 12 at 2.1 eV.", "Light of 589 nm lies above the direct gap, so the index there is the real part of a complex one, which we haven't tested and which can change fast with the wavelength. The mean index doesn't rise from 656 nm to 486, where it is 3.61 and 2.82, so it has no Abbe number.", "Sunlight (AM1.5G) offers 66.8 mA/cm² above the band gap of 0.43 eV, of which a film 500 nm thick on a mirror, with no reflection at its front, absorbs 64.9 by direct transitions. With only the radiative loss of a perfect absorber with that gap, a film's efficiency would be 10.9%.", "Without the coupling, by the same functional and shift, absorption would reach 1 per μm at 0.66 eV, which is 0.25 eV above its band gap of 0.41 eV; the spread between polarisations would be 0.31 eV; at 589 nm the absorption would be 33 per μm and the index 3.67; a film's efficiency would be 9.0%.", "The onsets share the error of HSE06's gap. In our tests on 27 semiconductors to which it gave under 1 eV, HSE06 missed the measured gap by 0.2 eV on average."]}, "run_times": {"this_property": ["r²SCAN single point, 2 runs (10 atoms): 10 s (36 k-points) and 18 s (120 k-points) on 4 vCPUs (AMD EPYC).", "r²SCAN single point with band energies (10 atoms, 80 k-points, bands at 142 k-points): 14 s on 16 vCPUs (AMD EPYC).", "r²SCAN single point with band energies (10 atoms, 80 k-points, bands at 32 k-points): 21 s on 4 vCPUs (AMD EPYC).", "HSE06 single point with band energies, 2 runs (10 atoms, 50 k-points, bands at 5 k-points): 20 to 21 s each on 16 vCPUs (AMD EPYC).", "r²SCAN+SOC single point with band energies (10 atoms, 50 k-points, with a search for the band edges over many further k-points): 15 s on 16 vCPUs (AMD EPYC).", "r²SCAN+SOC ground state and band symmetries (10 atoms, 96 k-points): 74 s on 16 vCPUs (AMD EPYC).", "r²SCAN+SOC single point with independent-particle optics (10 atoms, 150 k-points, 1,200-point k-mesh for the optics, 258 bands): 8.0 min on 16 vCPUs (AMD EPYC).", "r²SCAN single point with independent-particle optics (10 atoms, 150 k-points, 1,200-point k-mesh for the optics, 129 bands): 67 s on 16 vCPUs (AMD EPYC).", "r²SCAN single point with independent-particle optics (10 atoms, 120 k-points, 129 bands, k·p interpolation between the k-points): 1.8 min on 4 vCPUs (AMD EPYC).", "Together these used 3.2 vCPU-hours."]}}